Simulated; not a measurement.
{"formula": "GdHPo", "space_group": "P-6m2", "property": "Mössbauer parameters", "of": {"nucleus": "155Gd"}, "method": {"name": "r²SCAN", "program": "dft", "known_error": "In our tests its isomer shifts missed 17 measured ones by 0.02 mm/s on average, of a range of 0.7."}, "notes": ["The parameters are for atoms at rest. Velocities are for the γ ray of 86.5 keV. The coupling is eQVzz, for the ground level's tabulated quadrupole moment Q of +1270 mb (Stone, IAEA, INDC(NDS)-0833, 2021).", "The isomer shift is against a source in SmPd₃, from the density at the nucleus by a straight line that is fitted to the measured shifts of 17 sites. Thirteen of those sites are in closely related silicides, and none is in an oxide. In our tests on three metals, Vzz was 0.4 to 1.6 times the measured one.", "Spin–orbit coupling is left out, which can move the gradients at and beside Gd and Po. In our tests it moved some heavy elements' by next to nothing, and Bi's in Bi₂Se₃ by over half.", "The gradients are those of the magnetic state, whose order, uneven filling of the orbitals or slight distortion can give a site a gradient or an asymmetry that the structure's symmetry forbids.", "The remaining notes are on the crystal's structure and ground state.", "Nearly all the compounds of Po from which the hull is built are copies of like elements' compounds, so a missing competing phase is likelier than usual.", "Without spin–orbit coupling, the gap in r²SCAN of a compound of Pb, Bi or Po can be far wider than the real one, as it is in PbTe and Bi₂Te₃.", "With spin–orbit coupling a gap in r²SCAN is usually too narrow, so it needn't be nearer the real one than the gap without.", "r²SCAN can choose the wrong magnetic order, or give one to a crystal that really has none."], "values": {"sites": {"Gd": {"isomer_shift_mm_per_s": 0.65, "quadrupole_coupling_mm_per_s": 2.12, "Vzz_1e21_V_per_m2": 4.81, "asymmetry": 0, "Vzz_axis": "along c"}}}, "structure": {"cell": {"a": 4.104, "c": 4.398}, "sites": [["Gd", "1a", 0, 0, 0], ["H", "1c", "1/3", "2/3", 0], ["Po", "1f", "2/3", "1/3", 0.5]], "relaxed_in": "r²SCAN", "starting_structure": "a guess, made by putting other elements into another crystal's structure, with its cell estimated from like compounds, by learned potentials and a fit to DFT's volumes"}, "ground_state": {"method": "r²SCAN", "program": "dft", "energy_above_hull_meV_per_atom": 0, "magnetic_order": "antiferromagnetic"}, "notes_on_the_results": {"notes": ["No hyperfine field is given, since in our tests at Eu and Gd its contact part was 3 to 8 times the whole measured field."]}, "run_times": {"this_property": ["r²SCAN single point with electric field gradients (6 atoms, 405 k-points, spin-polarised): 40 s on 4 vCPUs (Intel Xeon)."]}}